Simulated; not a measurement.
{"formula": "LiUNbO6", "space_group": "P2_1/c", "property": "refractive index and optical absorption", "method": {"name": "r²SCAN with spin–orbit coupling, by independent particles, with the shift that would give HSE06's gap without the coupling, and without excitons, local fields or phonons", "program": "dft", "known_error": "In our tests it missed 15 measured gaps of compounds of Tl, Pb or Bi by 0.4 eV on average, mostly too low, and eight refractive indices were 4% too high."}, "notes": ["Each transition is smeared by 0.1 eV, which limits how well an onset is placed.", "The onsets share the error of HSE06's gap.", "The remaining notes are on the crystal's structure and ground state.", "Where empty 5f levels set the gap, that in r²SCAN can be far narrower than a hybrid functional's, and we haven't tested it against measurement.", "With spin–orbit coupling a gap in r²SCAN is usually too narrow, so it needn't be nearer the real one than the gap without."], "caution": "Some of these results are doubtful; see the notes after them.", "values": {"refractive_index_at_long_wavelengths": 2.04, "electronic_permittivity": 4.15, "refractive_index_at_589_nm": 2.1, "birefringence_at_long_wavelengths": 0.036, "birefringence_at_589_nm": 0.004, "abbe_number": 22, "onset_of_direct_absorption_at_1_per_μm_eV": 3.68, "onset_above_band_gap_eV": 0.23, "onset_of_direct_absorption_at_10_per_μm_eV": 3.96, "direct_absorption_at_589_nm_per_μm": 0, "efficiency_of_an_ideal_solar_cell_0.5_μm_thick_by_direct_absorption_percent": 0.7}, "structure": {"cell": {"a": 10.244, "b": 6.439, "c": 7.551, "beta": 100.81}, "sites": [["Li", "4e", 0.0014, 0.0001, 0.3184], ["U", "4e", 0.307, 0.1987, 0.5786], ["Nb", "4e", 0.2748, 0.7493, 0.8192], ["O", "4e", 0.0975, 0.7483, 0.275], ["O", "4e", 0.1251, 0.161, 0.5332], ["O", "4e", 0.296, 0.0527, 0.2855], ["O", "4e", 0.3035, 0.0477, 0.868], ["O", "4e", 0.3107, 0.6745, 0.0788], ["O", "4e", 0.4875, 0.2176, 0.6249]], "relaxed_in": "r²SCAN", "starting_structure": "a calculated one from the Materials Project"}, "ground_state": {"method": "r²SCAN", "program": "dft", "energy_above_hull_meV_per_atom": 0, "magnetic_order": "none"}, "notes_on_the_results": {"notes": ["Every transition is moved up by 1.55 eV, which without the coupling would make the least direct gap 3.87 eV, as in HSE06. The coupling narrows r²SCAN's least direct gap by 0.36 eV, to 1.96 eV, which the shift makes 3.51 eV. It narrows r²SCAN's band gap by 0.30 eV, and the same change turns the 3.74 eV in HSE06 into 3.44 eV.", "Some polarisation reaches 1 per μm at 3.64 eV, and at 4.31 eV all of them do, a spread of 0.67 eV. The first polarisation lies at 3° from c and the last perpendicular to the bc plane, 87° apart.", "Up to 11 eV, the mean ε₂, smoothed by 0.1 eV, has peaks of 2.3 at 4.7 eV, 5.2 at 7.6 eV and 3.7 at 10.1 eV.", "Without the coupling, by the same functional and shift, absorption would reach 1 per μm at 4.00 eV, which is 0.26 eV above its band gap of 3.74 eV; the spread between polarisations would be 0.55 eV; the index at 589 nm would be 2.10; the Abbe number would be 23.3; a film's efficiency would be 0.0%.", "With an empty 5f shell, the real absorption can begin far under HSE06's gap. UO₃'s begins about 1 eV under it (Wei et al., Chem. Sci. 16, 6744, 2025), and uranyl salts absorb from 2.5 eV (Skrodzki et al., Sci. Rep. 8, 11629, 2018), though our HSE06 gives UO₂F₂ a gap of 5.0 eV. r²SCAN misplaces the f levels of uranium, so the transitions from or to them are unreliable.", "A uranyl group also absorbs light from about 2.5 eV (Skrodzki et al., 2018, Sci. Rep. 8, 11629), by an excitation within the group, which a band gap leaves out.", "The remaining notes are on the crystal's structure and ground state.", "The ground state's band edges weren't searched for again with spin–orbit coupling, so its gap with that may be too wide."]}, "run_times": {"this_property": ["r²SCAN single point (36 atoms, 18 k-points): 23 s on 4 vCPUs (AMD EPYC).", "HSE06 single point with band energies (36 atoms, 18 k-points, bands at 7 k-points): 6.0 min on 16 vCPUs (AMD EPYC).", "r²SCAN+SOC single point with band energies (36 atoms, 18 k-points, with a search for the band edges over many further k-points): 17 s on 16 vCPUs (AMD EPYC).", "r²SCAN+SOC single point with independent-particle optics (36 atoms, 48 k-points, 384-point k-mesh for the optics, 348 empty bands): 84 min on 32 vCPUs (AMD EPYC).", "r²SCAN single point with independent-particle optics, 2 runs (36 atoms, 306 bands): 69 s (36 k-points, 18-point k-mesh for the optics, k·p interpolation between the k-points) and 1.9 min (48 k-points, 384-point k-mesh for the optics) on 16 vCPUs (AMD EPYC).", "Together these used 47 vCPU-hours."]}}